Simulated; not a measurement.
{"formula": "Pt5InGa", "space_group": "P4/mmm", "property": "relaxed structure and formation energy", "method": {"name": "r²SCAN", "program": "our DFT code", "known_error": "On alloys and other crystals with few anions or none in our tests, it missed measured formation enthalpies by 0.05 eV per atom and volumes by 1.5% on average. Its competing phases and elements may have used any of our builds. Put on one zero, their energies agreed within 0.13 meV per atom in nine of ten, but about one magnetic run in fifty ended in another state."}, "notes": ["A learned potential took the relaxation's first steps, and DFT finished it. No distortion of lower symmetry was looked for, except any that an order of spins or orbitals brings, so the crystal may be unstable against one.", "The values with spin–orbit coupling rest on a further run, with no atom moved. All the others leave it out. In our tests on six compounds, our DFT code and VASP differed by 0.01 eV per atom on average in the coupling's effect on the formation energy.", "The hull is built from a list of measured and predicted phases of these elements, in the same method. Most of those were relaxed by a learned potential and then loosely by DFT, which in a few left the potential's cell as it was.", "In our tests the cohesive energies of 22 transition metals missed by 0.4 eV per atom on average, and a compound carries its elements' errors in proportion.", "The states at the Fermi level are averaged over about 0.1 eV.", "A label such as Pt1 counts that element's sites, in the structure's order.", "The formation energy is relative to fcc Pt, tetragonal In and α-Ga.", "Our list of phases has no other structure of this formula, so none was compared."], "structure": {"cell": {"a": 3.981, "c": 7.238}, "sites": [["Pt", "1a", 0, 0, 0], ["Pt", "4i", 0, 0.5, 0.2835], ["In", "1c", 0.5, 0.5, 0], ["Ga", "1b", 0, 0, 0.5]], "relaxed_in": "r²SCAN", "before_relaxation": {"source": "a calculated one from the Alexandria database", "space_group": "P4/mmm", "cell": {"a": 4.031, "c": 7.254}, "sites": [["Pt", "1a", 0, 0, 0], ["Pt", "4i", 0, 0.5, 0.2825], ["In", "1c", 0.5, 0.5, 0], ["Ga", "1b", 0, 0, 0.5]]}}, "values": {"formation_energy_eV_per_atom": -0.429, "energy_above_hull_meV_per_atom": 66, "cohesive_energy_eV_per_atom": 5.24, "band_gap_eV": 0.0, "states_at_fermi_level_per_eV_per_atom": 0.63, "unenhanced_sommerfeld_coefficient_mJ_per_K2_per_mol_of_atoms": 1.48, "density_g_per_cm3": 16.79, "volume_Å3_per_atom": 16.39, "magnetic_order": "none", "formation_energy_with_spin_orbit_eV_per_atom": -0.393, "band_gap_with_spin_orbit_eV": 0.0, "states_at_fermi_level_with_spin_orbit_per_eV_per_atom": 0.64, "dimensions_of_bonding": 3, "is_polar": false, "nearest_neighbours_Å": {"Pt–Ga": 2.53, "Pt–In": 2.82}, "neighbours": {"Pt1": "4 In at 2.82 Å and 8 Pt at 2.86 Å [cuboctahedron]", "Pt2": "2 Ga at 2.53 Å (104° apart), 7 Pt (4 at 2.82, 2 at 2.86 and 1 at 3.13 Å) and 2 In at 2.86 Å", "In": "12 Pt (4 at 2.82 and 8 at 2.86 Å) [cuboctahedron]", "Ga": "8 Pt at 2.53 Å [cube]"}, "shortest_distances_of_other_pairs_Å": {"In–In": 3.98, "Ga–Ga": 3.98}, "lowest_mixture_of_other_formulas": [{"formula": "Pt3Ga", "space_group": "P4/mbm", "share_of_atoms": 0.571, "formation_energy_eV_per_atom": -0.48, "structure_is_from": "the Materials Project"}, {"formula": "Pt3In2", "space_group": "P6_3/mmc", "share_of_atoms": 0.238, "formation_energy_eV_per_atom": -0.583, "structure_is_from": "the Materials Project"}, {"formula": "Pt3In", "space_group": "Pm-3m", "share_of_atoms": 0.191, "formation_energy_eV_per_atom": -0.433, "structure_is_from": "the Materials Project"}], "energy_above_that_mixture_meV_per_atom": 66}, "notes_on_the_results": {"notes": ["No lower state came from starting with parallel spins."]}, "run_times": {"relaxation_and_ground_state": ["The learned potential PET-MAD, first guess at the structure, which DFT may not use (7 atoms): 15 s on 4 vCPUs (AMD EPYC).", "Our DFT code, r²SCAN single point, 5 runs (7 atoms): from 7 s (294 k-points, light settings) to 14 s (810 k-points) on 4 vCPUs (AMD EPYC), summing to 48 s.", "Our DFT code, r²SCAN relaxation (7 atoms, 384 k-points, 6 steps): 17 s on 4 vCPUs (AMD EPYC).", "Our DFT code, r²SCAN single point with band energies (7 atoms, 384 k-points, bands at 175 k-points): 16 s on 4 vCPUs (AMD EPYC).", "Our DFT code, r²SCAN single point with density of states (7 atoms, 216 k-points, 1,728-point k-mesh for the density of states): 16 s on 4 vCPUs (AMD EPYC).", "Our DFT code, r²SCAN+SOC single point with density of states (7 atoms, 216 k-points, 1,728-point k-mesh for the density of states): 15 s on 16 vCPUs (AMD EPYC).", "Together these used 11 vCPU-minutes."]}}